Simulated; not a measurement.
{"material": "amorphous Ta₆₂Zr₂₇Si₆Ba₅ oxide", "nominal_atomic_percent": {"Ba": 1.53, "O": 69.33, "Si": 1.84, "Ta": 19.02, "Zr": 8.28}, "how_its_cells_were_made": "The learned potential PET-MAD-S 1.6 cooled 6 melts of about 100 atoms (starting temperature 4100 to 4500 K) at 91 to 98 K/ps, with its pressure corrected to DFT's, to 45% of their starting temperature, and then to 300 K in a few ps. VASP, in r²SCAN+rVV10 without spin, then relaxed each glass's atoms and volume at 0 K. Springs kept the hot anions from pairing. So fast a quench leaves more disorder than a real glass has, and the composition may really crystallise or unmix.", "cell": "Number 4 of 6. One cell's values scatter about the glass's.", "atoms_in_the_cell": {"Ba": 1, "O": 71, "Si": 1, "Ta": 20, "Zr": 9}, "structure": {"method": "A learned potential's quench, last relaxed in r²SCAN+rVV10 by our DFT code.", "cubic_cell_side_angstrom": 11.159, "positions_angstrom": {"Ba": [[11.1, 9.26, 5.04]], "O": [[0.9, 9.04, 1.03], [6.41, 5.87, 10.08], [0.67, 3.19, 6.31], [10.54, 7.65, 2.83], [4.72, 9.75, 5.18], [8.68, 7.2, 9.24], [6.54, 2.99, 6.06], [9.7, 10.13, 2.4], [9.15, 2.03, 7.11], [5.31, 7.21, 4.59], [6.65, 7.4, 7.65], [10.18, 9.63, 10.65], [8.58, 6.54, 4.77], [3.51, 0.6, 2.45], [10.72, 4.9, 2.01], [3.69, 2.51, 6.34], [8.31, 3.6, 4.46], [4.91, 5.41, 6.47], [5.51, 3.11, 0.31], [7.08, 8.79, 3.54], [9.97, 6.77, 0.35], [5.4, 1.28, 4.31], [6.1, 0.52, 6.81], [4.51, 3.55, 3.94], [1.07, 0.59, 1.17], [3.04, 0.06, 7.04], [10.13, 1.62, 3.17], [10.12, 4.93, 9.36], [10.23, 1.26, 9.4], [0.35, 7.46, 9.23], [1.25, 11.08, 9.66], [10.93, 4.28, 4.26], [7.55, 4.94, 7.63], [2.07, 1.06, 4.84], [7.35, 1.51, 9.91], [7.46, 9.57, 9.53], [2.18, 2.95, 2.92], [8.95, 1.18, 0.72], [3.25, 6.63, 3.5], [1.49, 2.44, 8.8], [4.43, 1.45, 8.94], [0.11, 0.4, 6.94], [6.25, 5.02, 3.92], [7.45, 9.48, 6.23], [2.67, 8.35, 5.69], [8.48, 4.44, 0.23], [7.86, 0.33, 4.29], [7.28, 2.29, 2.43], [3.15, 10.02, 11.14], [5.01, 9.43, 8.16], [2.45, 8.95, 8.43], [1.17, 5.81, 7.61], [0.21, 6.62, 4.93], [7.06, 10.82, 1.61], [2.58, 4.91, 5.26], [8.42, 6.02, 2.41], [6.31, 6.99, 1.81], [2.59, 7.64, 10.6], [4.56, 9.21, 2.47], [8.18, 8.47, 0.94], [4.23, 6.79, 8.78], [3.35, 4.48, 9.76], [2.12, 9.46, 3.3], [5.69, 8.66, 11.14], [1.2, 5.35, 10.89], [9.7, 8.07, 7.15], [9.06, 10.67, 8.06], [10.04, 5.23, 6.73], [11.13, 2.96, 0.42], [5.45, 3.68, 8.52], [2.74, 2.1, 11.05]], "Si": [[9.97, 0.84, 7.8]], "Ta": [[10.65, 4.88, 0.02], [3.6, 8.4, 3.97], [5.2, 2.17, 7.33], [3.55, 9.51, 7.01], [10.19, 6.51, 8.24], [6.32, 9.1, 1.69], [10.11, 8.61, 1.18], [5.93, 5.72, 8.25], [6.53, 3.01, 4.08], [8.69, 0.57, 2.55], [3.41, 1.82, 3.87], [2.34, 10.47, 1.61], [7.06, 6.85, 3.64], [10.06, 5.97, 3.59], [4.35, 5.41, 4.71], [4.19, 2.91, 10.17], [0.98, 1.6, 10.38], [0.83, 5.01, 5.89], [8.0, 8.69, 7.97], [6.43, 10.68, 5.28]], "Zr": [[1.11, 9.14, 10.11], [1.72, 1.65, 6.9], [7.78, 6.45, 0.28], [7.48, 2.69, 0.32], [8.6, 11.12, 10.12], [8.6, 3.78, 6.43], [2.3, 6.13, 9.33], [4.25, 8.6, 9.85], [0.26, 3.02, 2.6]]}}, "density": {"method": "The volume that VASP's r²SCAN+rVV10 gave after the learned potential's quench.", "known_error": "It was 4% from the measured density (root mean square) in 45 oxide glasses and dense films.", "g_per_cm3": 6.86}, "thermal_conductivity": {"method": "Calculated by the harmonic theory of Allen and Feldman, in r²SCAN+rVV10 without spin, by our plane-wave PAW DFT code. That relaxed the cell's atoms again at its volume, to 0.003 eV/Å, and found its force constants by perturbation theory, at 500 eV and Γ. They were interpolated to 4×4×4 wavevectors, with the long-ranged forces of the Born charges. A mode's diffusivity sums its couplings to the others by the heat flux, and we gave that sum's delta function a Gaussian's standard deviation of 1.1 meV, which is four spacings of the lower half of the modes. The modes have Bose–Einstein statistics, and the structure is frozen at every temperature. Anharmonicity, the long free paths of sound waves, any electrons' heat and a film's interfaces are left out.", "known_error": "It usually reads low, and it failed its check on films. For about 55 bulk oxide glasses at room temperature, it gave a median 0.8 of the measured value, and 0.65 to 1.1 for eight in ten. About a quarter of those were measured as diffusivities, which we multiplied by our own heat capacities. For 19 oxide and nitride films the median was 0.8 too, but that range was 0.5 to 1.6, and it predicted the changes between one laboratory's films no better than assuming none. In–Zn and In–Ga–Zn oxides read 0.45 to 0.75, and no oxide of Hf or Zr could be checked. Other temperatures are nearly unchecked, and the cold values can be much lower still, as Si₃N₄'s was at 100 K.", "cautions": ["Some of these results are doubtful; see the notes after them."], "at_300_k_w_per_m_k": 0.71, "along_x_y_and_z_at_300_k_w_per_m_k": [0.715, 0.739, 0.675], "by_temperature_w_per_m_k": {"100 K": 0.372, "150 K": 0.499, "200 K": 0.591, "250 K": 0.659, "300 K": 0.71, "400 K": 0.775, "500 K": 0.813, "600 K": 0.836}, "notes_on_the_results": {"cautions": ["In this cell, some interpolated modes away from Γ are imaginary, and are left out."]}}, "dielectric_response": {"method": "Perturbation theory in r²SCAN+rVV10 by our DFT code, on a shifted 2×2×2 mesh, with the ions' part from the harmonic modes at Γ. One soft mode can dominate that part in a cell.", "known_error": "These weren't themselves checked against measurements. In 356 oxide cells both constants were a median 2% above those of a method in VASP, whose static constant erred by about 25% against measured oxides. That one was 1.6 to 1.8 times too high for five of nine films with much La or Zr, and only 0.4 to 0.6 of the four highest measured constants, those of Nb₂O₅, SrTa₂O₆, LaLuO₃ and a bismuth borate.", "electronic_dielectric_constant": 4.27, "static_dielectric_constant": 21.4, "mean_born_charges_e": {"Ba": 2.96, "O": -2.48, "Si": 3.64, "Ta": 6.1, "Zr": 5.29}}, "run_times": ["r²SCAN+rVV10 relaxation, perturbation theory with a field and Allen–Feldman sums in our DFT code (102 atoms): 668 s on 16 vCPUs (AMD EPYC)."]}